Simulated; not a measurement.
{"formula": "MnS", "space_group": "Fm-3m", "property": "the paramagnet's gap, local moments and mass enhancement, from its d electrons' repulsion", "method": {"name": "DFT+DMFT, starting from the crystal as relaxed in r²SCAN", "program": "w2dynamics 1.1.5; Quantum ESPRESSO 7.5; TRIQS 4.0.2", "settings": {"double_counting": "following", "bands": "pbesol", "kelvin": 600, "anion_u": true}, "run_in": "PBEsol+DMFT at 600 K", "by_quantity": ["band gap: PBEsol+DMFT at 600 K, paramagnetic"], "in_general": "Dynamical mean-field theory solves open d shells' density–density repulsion by quantum Monte Carlo, without magnetic order, spin–orbit coupling or correlations between atoms. It starts from DFT, with a fixed U lowering anions' p levels. U is from linear response (±0.5 eV), and J 70% of the atom's. Gaps are mostly within 1 eV of measurement (Fe₂O₃'s is nearly doubled), γ within about threefold. Some Mott insulators stay metallic. This calculation starts from PBEsol's bands. In our tests its gaps on r²SCAN's and PBEsol's bands differed by up to about 0.8 eV, either way. On r²SCAN's its γ was lower in 9 of 10 metals, typically by 15%, and so further below measurement in 8. On r²SCAN's bands over a third of the high-spin oxides of Mn, Fe and Co didn't settle, and so got no values. On PBEsol's, the fluoride MnF₂'s gap is 2 to 4 eV too narrow. Quantum ESPRESSO gives the bands and U. TRIQS gives the orbitals and lattice sums, and w2dynamics the Monte Carlo, which TRIQS repeats. Our own scripts run the loop, fit the self-energy, and derive gaps, masses and γ.", "caveats": ["A broad band may give none, though it holds many states. The gap is found from a self-energy that is continued from imaginary frequencies, so gaps that differ by under about 0.4 eV may differ only by noise.", "Hund's coupling, the double counting and the use of a U on anions were chosen here to suit measured gaps, masses and heat capacities, perhaps including this crystal's."]}, "notes": ["DFT+DMFT of the paramagnet at 600 K, by w2dynamics and TRIQS on Quantum ESPRESSO's PBEsol bands without spin. The p levels are lowered by a fixed U, from linear response in other compounds: 3 eV on S. The d shells have U from linear response and J at 70% of the free atom's: 5.7 and 0.76 eV for Mn."], "values": {"paramagnet's_state_by_DMFT_(insulator_semimetal_bad_metal_damped_metal_or_Fermi_liquid)": "insulator", "paramagnet's_gap_by_DMFT_in_eV": 2.8, "magnetic_ions'_share_of_the_states_at_the_poorer_edge_of_the_gap_by_DMFT_taken_as_0_if_there_is_no_gap_or_a_wide_band_sets_it_in_%": 27, "mass_enhancement_by_DMFT": null, "electronic_heat_capacity_coefficient_γ_by_DMFT_per_formula_unit_in_mJ/(mol_K²)": null, "paramagnet's_largest_lasting_local_moment_along_one_axis_by_DMFT_in_μB": 4.8, "largest_instantaneous_local_moment_along_one_axis_by_DMFT_in_μB": 4.79}, "structure": {"cell": {"a": 5.169}, "sites": [["Mn", "4a", 0, 0, 0], ["S", "4b", 0.5, 0.5, 0.5]], "relaxed_in": "r²SCAN", "starting_structure": "a measured one from the Crystallography Open Database"}, "notes_on_the_results": {"notes": ["The paramagnet is an insulator, with a gap of 2.8 eV, where the bands have none. In their nearest 0.5 eV, the main bodies of states are 27% Mn d on the filled side and 62% Mn d on the empty one. They begin 0.3 eV further apart than the gap's edges, so the few states that set it may be of another kind.", "Mn's d shell holds 5.16 electrons with its share of the bonds (5.76 in the bands), and that number fluctuates by ±0.45. Electrons in each orbital, lowest level first: t₂g 1.01 × 3; eg 1.06 × 2.", "Mn's moment is 4.79 μB at any instant, as a root mean square along one axis, and 4.77 μB of that lasts rather than being screened. Its d states peak at about −3.9, −2.3 and +2.5 eV from the middle of the gap. Peaks that lie over 1 eV away are rough, and may merge. A broad band may give none, though it holds many states. The gap is found from a self-energy that is continued from imaginary frequencies, so gaps that differ by under about 0.4 eV may differ only by noise."], "on_the_method": {"caveats": ["In their nearest 0.5 eV, the main bodies of states are 27% Mn d on the filled side and 62% Mn d on the empty one. They begin 0.3 eV further apart than the gap's edges, so the few states that set it may be of another kind."]}}, "run_times": {"this_calculation": ["Quantum ESPRESSO, DFPT@PBEsol linear-response Hubbard U with its ground state (2 atoms, 1 perturbed atom, coarse k- and q-meshes): 25 s on 16 vCPUs (AMD EPYC)."]}}